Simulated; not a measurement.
{"formula": "Al2AsP", "space_group": "P-4m2", "property": "point defect", "of": {"defect": "P on As's site"}, "method": {"name": "r²SCAN supercell at one k-point, searched from several starting structures in PBEsol, corrected for its size, and set against HSE06's band edges", "program": "VASP 6.6.1, with our DFT code for the band edges and the permittivity, and pydefect 0.10.1 for the correction"}, "notes": ["Charges from +2 to −2 were calculated, in a supercell of 48 atoms whose images lie 10.4 Å apart. There, at one mean-value k-point, away from Γ, VASP relaxed 14 defect structures with PBEsol, and then, with r²SCAN, the best at each charge that the defect held. A relaxation stops, often at its first step in the second functional, once it is predicted to gain under 4 meV more in the first or 8 meV in the second, and that gain is counted. One that runs out of steps may have up to 50 meV left. The size correction (after Kumagai and Oba) uses a static permittivity of 9.8 to 9.9 by axis.", "An electron that might trap itself beside it wasn't sought. Only the nearest neighbours are listed, so longer bonds may be left out.", "The remaining notes are on the crystal's structure and ground state.", "The gap in r²SCAN is typically 20 to 30% too narrow, by our tests."], "caution": "Some of these results are doubtful; see the notes after them.", "values": {"host_band_gap_eV": 1.92, "stable_charges": [0], "transition_levels": [], "formation_energy_with_fermi_level_at_valence_band_top_eV": {"0": -0.03}, "formation_energy_with_fermi_level_in_mid_gap_eV": -0.03, "growth_for_these_energies": {"favours_the_defect": "most", "chemical_potentials_from_elements_at_0_K_eV": {"P": -0.24, "As": 0.0}, "in_equilibrium_with": ["the phases into which the crystal would decompose, in its place", "solid AlAs from the Materials Project", "solid AlP from the Materials Project"]}}, "structure": {"cell": {"a": 3.943, "c": 5.578}, "sites": [["Al", "2g", 0, 0.5, 0.2581], ["As", "1a", 0, 0, 0], ["P", "1c", 0.5, 0.5, 0.5]], "relaxed_in": "r²SCAN", "starting_structure": "a calculated one, made by putting other elements into a structure from the Materials Project or the Crystallography Open Database and relaxing it with the learned potential PET-OMat"}, "ground_state": {"method": "r²SCAN", "program": "our DFT code", "energy_above_hull_meV_per_atom": 7, "magnetic_order": "none"}, "notes_on_the_results": {"notes": ["Aligned by the mean electrostatic potential, HSE06's valence-band top lies 0.28 eV below r²SCAN's, and its conduction-band bottom 0.05 eV above r²SCAN's, whose gap is 1.59 eV with the supercell's settings. Unless it is said below, a deep level stays put while those edges move, so its depth changes by that edge's shift.", "The defect is neutral at every Fermi level, with no level in the gap.", "At a charge of 0, it has 4 Al at 2.38 Å, where As had 4 Al at 2.44 Å.", "These energies put the crystal 7 meV per atom above its competing phases of other formulas, which is within the functional's error, so it is taken as level with them, which narrows the chemical potentials' range or fixes them.", "With the Fermi level at the valence-band top, the formation energy is 1.63 eV at a charge of +2. By these runs that charge is never stable, and in a larger cell the defect may not keep it.", "When neutral it costs about nothing, so it mixes freely with the host.", "Another form of this crystal is 3 meV per atom lower, so this one may be unstable to a distortion that this supercell can't hold."], "on_the_method": {"known_error": "This sort of defect wasn't checked systematically, but donors' levels deeper than 0.1 eV were 0.4 eV from measured ones on average, and anion vacancies' 0.6 eV; formation energies were 0.5 eV off for Schottky and Frenkel pairs, nearly all in halides, and a like calculation of neutral oxygen vacancies was 0.8 eV off."}}, "run_times": {"this_property": ["Our DFT code, r²SCAN single point (4 atoms, 96 k-points): 5 s on 4 vCPUs (AMD EPYC).", "Our DFT code, HSE06 single point (4 atoms, 108 k-points): 10 s on 16 vCPUs (AMD EPYC).", "Our DFT code, r²SCAN single point with band energies (4 atoms, 216 k-points, bands at 4 k-points): 6 s on 4 vCPUs (AMD EPYC).", "Our DFT code, r²SCAN DFPT Γ-point phonons, permittivity and Born charges with their ground state (4 atoms, 245 k-points, 700-point k-mesh for the density and further k-points of its own for the field's response): 57 s on 4 vCPUs (AMD EPYC).", "pydefect, finite-size charge corrections, 13 runs: 2 to 3 s each on 4 vCPUs, summing to 32 s.", "Its runs, timed or not, include those on the perfect crystal, and any on an element, but not those behind its hull of competing phases."]}}